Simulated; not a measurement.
{"formula": "MgUI6", "space_group": "P-31m", "property": "effective masses", "method": {"name": "r²SCAN+rVV10 without spin–orbit coupling or phonons, as the bare bands' conductivity masses, averaged over each edge's carriers at 300 K", "program": "The DFT code and BoltzTraP2 26.3.1"}, "notes": ["A carrier's mass is the harmonic mean over directions.", "The distance to the next band is the least at one k-point, among the states within 0.1 eV of the edge.", "The masses are averaged over magnetic domains.", "The moments are held in their order, which a real crystal may have lost at 300 K. Another order, even of nearly the same energy, can halve or double a heavy mass.", "Values are capped at 50 mₑ. A heavier mass is only rough, and the interpolation's noise can make it far too light.", "In reality an actinide's 5f bands are much changed by spin–orbit coupling and by correlation, which are left out, so the figures for any edge that is made of them are only a rough guide.", "The remaining notes are on the crystal's structure and ground state.", "A partly filled 5f shell has several states in r²SCAN, and a calculation can end in one that is up to 0.1 eV per atom above the lowest, with another gap and another ranking of the magnetic orders. An order of the 5f electrons can distort a crystal far more here than it really does: in our tests it strained a cubic one by 3.5%.", "The ground state's moments on uranium are the spins alone, without the orbital moments that spin–orbit coupling brings. The real moments on uranium, and their order, may be quite different, or they may vanish.", "r²SCAN puts the filled 5f levels of uranium too high and the empty ones too low, so the real gap may be much wider than r²SCAN's, as it was by 1.5 to 2 eV in our tests of three dioxides.", "With spin–orbit coupling a gap in r²SCAN+rVV10 is usually too narrow, so it needn't be nearer the real one than the gap without.", "r²SCAN+rVV10 can choose the wrong magnetic order, or give one to a crystal that really has none."], "caution": "Some of these results are doubtful; see the notes after them.", "structure": {"cell": {"a": 7.279, "c": 7.206}, "sites": [["Mg", "1a", 0, 0, 0], ["U", "1b", 0, 0, 0.5], ["I", "6k", 0.3247, 0, 0.2408]], "relaxed_in": "r²SCAN+rVV10", "starting_structure": "a calculated one from the Alexandria database"}, "values": {"electron_mass_mₑ": 12, "electron_masses_by_direction_mₑ": {"in the ab plane": 10, "along c": 20}, "electron_density_of_states_mass_mₑ": 11, "effective_density_of_conduction_states_at_300_K_per_cm3": 9.8e+20, "distance_to_the_next_conduction_band_of_its_spin_eV": 0.0, "hole_mass_mₑ": 11, "hole_masses_by_direction_mₑ": {"in the ab plane": 7.7, "along c": "over 50"}, "hole_density_of_states_mass_mₑ": 7.8, "effective_density_of_valence_states_at_300_K_per_cm3": 5.4e+20, "distance_to_the_next_valence_band_of_its_spin_eV": 0.05}, "ground_state": {"method": "r²SCAN+rVV10", "program": "dft", "energy_above_hull_meV_per_atom": 18, "magnetic_order": "antiferromagnetic", "kind_of_order_is_decided_in_this_method": false}, "notes_on_the_results": {"notes": ["Holes: 7.74 mₑ in the ab plane and 57 along c, with a harmonic mean of 10.9. Their density-of-states mass, with all bands and valleys, is 7.77 mₑ. At the edge's own wavevector, the next band of its spin lies 0.23 eV lower. Among the states within 0.1 eV of the edge, that vertical distance falls to about 0.05 eV.", "HSE06 puts a band edge in another valley, so the masses may differ from these.", "The gap of these bands, 0.93 eV, is well under HSE06's, 2.42, so their edges may be other states than the real ones, or have other shapes.", "The magnetic cell is twice as large as the crystal's primitive cell. That folds the bands, so the next band can be the same one, brought from another wavevector.", "The remaining notes are on the crystal's structure and ground state.", "The crystal's relaxation began in space group C2/m with 8 atoms in the primitive cell, and ended within 0.03 Å of the higher symmetry of space group P-31m.", "The crystal lies 18 meV per atom above another structure of this formula, one built by analogy with a form of BaUI₆, in space group C2/c.", "The magnetic order is undecided, since the lowest states are too close to rank with confidence. The spins lie 7.2 Å or more apart and hardly couple, so they would be paramagnetic at all but the lowest temperatures.", "The gap depends on the order: in r²SCAN+rVV10 and on the same k-points, another state, with a net moment of 2.0 μB per formula unit, has a gap that is 0.13 eV narrower."], "on_the_method": {"known_error": "We have no test on magnets or on bands as narrow as its electrons' and holes', whose masses depend strongly on the functional, and whose real carriers often hop as small polarons."}}, "run_times": {"this_property": ["r²SCAN+rVV10 single point with band energies, 4 runs (16 atoms, 96 k-points, spin-polarised): from 2.2 min (bands at 50 k-points) to 4.1 min (bands at 320 k-points) on 16 vCPUs (Intel Xeon), summing to 14 min.", "BoltzTraP2, band interpolation and Boltzmann transport (16 atoms, 10 bands, 268 irreducible k-points): 4 s on 4 vCPUs (AMD EPYC).", "Together these used 3.8 vCPU-hours."]}}